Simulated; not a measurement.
{"formula": "Cs4Sc3NpSe8", "space_group": "R-3m", "property": "electric field gradients and quadrupole couplings", "method": {"name": "r²SCAN+rVV10", "program": "dft", "known_error": "In our tests on 74 crystals, none a known magnet or with a U, 83 quadrupole couplings lay typically 10% from the measured ones, but small ones can be far off, and in four salts with nearly degenerate d orbitals Fe's Mössbauer splittings were mostly 1.6 to 3 times too large."}, "notes": ["The gradients are for atoms at rest. Vzz is the tensor's principal value of largest size. A coupling is the size of eQVzz/h, for the isotope's tabulated quadrupole moment Q (Stone, IAEA, INDC(NDS)-0833, 2021). A site's number counts its element's sites in the structure's order.", "Spin–orbit coupling is left out, which can move the gradients at and beside Np. In our tests it moved some heavy elements' by next to nothing, and Bi's in Bi₂Se₃ by over half.", "The remaining notes are on the crystal's structure and ground state.", "A partly filled 5f shell has several states in r²SCAN, and a calculation can end in one that is up to 0.1 eV per atom above the lowest, with another gap and another ranking of the magnetic orders.", "The ground state's moments on neptunium are the spins alone, without the orbital moments that spin–orbit coupling brings. The real moments on neptunium, and their order, may be quite different, or they may vanish.", "r²SCAN puts the filled 5f levels of neptunium too high and the empty ones too low, so the real gap may be much wider than r²SCAN's.", "The ground state's two gaps alone don't show whether spin–orbit coupling has inverted the bands.", "r²SCAN+rVV10 can choose the wrong magnetic order, or give one to a crystal that really has none."], "caution": "The crystal's structure or ground state is in some doubt; see the notes after the results.", "structure": {"cell": {"a": 8.196, "c": 24.79}, "sites": [["Cs", "3a", 0, 0, 0], ["Cs", "9e", 0.5, 0, 0], ["Sc", "9d", 0.5, 0, 0.5], ["Np", "3b", 0, 0, 0.5], ["Se", "6c", 0, 0, 0.2256], ["Se", "18h", 0.1585, 0.8415, 0.106]], "relaxed_in": "r²SCAN+rVV10", "starting_structure": "a calculated one from the Alexandria database"}, "values": {"sites": {"Cs1": {"Vzz_1e21_V_per_m2": -19.3, "asymmetry": 0.01, "isotope": "133Cs", "quadrupole_coupling_size_MHz": 1.6, "highest_NQR_line_MHz": 0.343}, "Cs2": {"Vzz_1e21_V_per_m2": -16.3, "asymmetry": 0.08, "isotope": "133Cs", "quadrupole_coupling_size_MHz": 1.36, "highest_NQR_line_MHz": 0.29}, "Sc": {"Vzz_1e21_V_per_m2": 0.78, "asymmetry": 0.75, "isotope": "45Sc", "quadrupole_coupling_size_MHz": 4.17, "highest_NQR_line_MHz": 0.839}, "Np": {"Vzz_1e21_V_per_m2": null}, "Se1": {"Vzz_1e21_V_per_m2": -2.59, "asymmetry": 0.0}, "Se2": {"Vzz_1e21_V_per_m2": -5.77, "asymmetry": 0.42}}}, "ground_state": {"method": "r²SCAN+rVV10", "program": "dft", "energy_above_hull_meV_per_atom": 18, "magnetic_order": "ferromagnetic", "kind_of_order_is_decided_in_this_method": false}, "notes_on_the_results": {"notes": ["In 10²¹ V/m², Vzz comes out as +13.1 (asymmetry 0.25) at Np. That isn't given as a value, since the f shell may be partly filled, and this calculation can't be relied on for which of its orbitals are filled.", "The gradients are those of the magnetic state, whose order, uneven filling of the orbitals or slight distortion can give a site a gradient or an asymmetry that the structure's symmetry forbids. Where it makes a site's atoms differ, the largest is given. Vzz runs from +0.71 to +0.78 at Sc and from −5.77 to −5.26 at Se2. An NQR line leaves out the hyperfine field of that order, which would split it.", "The remaining notes are on the crystal's structure and ground state.", "The magnetic order is undecided, since the lowest states are too close to rank with confidence."]}, "run_times": {"this_property": ["r²SCAN+rVV10 single point with electric field gradients (16 atoms, 84 k-points, spin-polarised): 3.9 min on 16 vCPUs (Intel Xeon)."]}}